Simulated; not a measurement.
{"material": "amorphous SiO₂/largely crystalline HfO₂ with an oxide layer of 75% Ba and 25% Nb", "family": "dipole layers between amorphous silica and largely crystalline hafnia", "design": {"dopant": "Nb", "codopant": "Ba", "share": 75}, "added_cations_1e14_per_cm2": {"Ba": 5.44, "Nb": 1.81}, "method": "Learned potentials made this structure. NEP89 quenched the two films, and PET-MAD relaxed them, and then, with every mass set to 25 u, melted the middle of the stack at 5000 K, held it at 3200 K for 4.5 ps, cooled it to 1400 K in 9 ps and then to 100 K, and relaxed it. r²SCAN at 500 eV (PAW, Γ point, dipole correction) then relaxed it for up to 12 steps, towards 0.12 eV/Å. Atoms tagged 0 stayed where the potentials put them, and those tagged 2 moved as one body. The undoped stacks' and crystalline oxides' values were calculated beforehand in the DFT code, with the same PAW files. A threshold shift is the vacuum step of a blank, which is the same stack with a layer of HfO₂, less this stack's.", "check_against_measurements": "This method missed its check: for six elements, differences between mean shifts were 0.32 V off, where 0.25 was allowed and predicting no change gives 0.44. That supports a large change's direction, and not its size. The other quantities are unchecked. No measured shift was compared for Ba. No measured shift was compared for Nb.", "limits": "There is no silicon channel, gate metal or fixed charge, and the layer was put at the interface by hand. The potentials have no explicit long-range electrostatics. PET-MAD's energies favour large dipoles more than r²SCAN's do, so it probably exaggerates differences between layers. The slab's free faces can set its gap. The melt's height is fixed by an assumed volume for each oxide, which the added thickness mostly repeats.", "note": "This is one small glass. Its step scatters from glass to glass by 0.6 to 1.2 V, depending on the layer, so only the mean of many is a prediction. A state's shares are as the DFT code divides it among the atoms, and another division would give other shares.", "zero_of_the_shifts": "The blank only adds HfO₂ to HfO₂, which should shift nothing, yet its vacuum step lies 0.26 ± 0.05 V from that of the stack with no layer, for an unknown cause. So the zero of these shifts is unsure by about that much, and those from the blank were mostly more negative than the measured ones.", "threshold_shift_of_all_cells_V": {"mean": -1.18, "standard_error": 0.075, "cells": 127, "mean_from_the_stack_with_no_layer": -0.92}, "r2SCAN": {"vacuum_step_hafnia_less_silica_eV": 0.334, "slab_gap_eV": 3.244, "highest_filled_state_shares": {"O": 0.93, "Si": 0.0, "Hf": 0.05, "Ba": 0.02, "Nb": 0.0}, "lowest_empty_state_shares": {"O": 0.66, "Si": 0.2, "Hf": 0.06, "Ba": 0.08, "Nb": 0.0}, "threshold_shift_V": -2.258, "largest_force_left_eV_per_angstrom": 0.117, "dopants": {"Ba": {"effective_coordination_number": 5.44, "oxygen_bond_angstrom": 2.706, "share_of_its_oxygens_on_Si": 0.48, "share_of_its_oxygens_on_Hf": 0.55}, "Nb": {"effective_coordination_number": 4.83, "oxygen_bond_angstrom": 1.922, "share_of_its_oxygens_on_Si": 0.18, "share_of_its_oxygens_on_Hf": 0.64}}, "Si_O_Si_bridges": 45, "oxygens_on_one_Si": 7, "O_O_bonds": 0}, "structure_from_the_learned_potentials": {"cell_angstrom": [10.5, 10.5, 30.0], "elements": "O O O O O Si O Si O O O O Si O Si O Si O Si O O O O Si O Si Si Si O Si O O O Si O Si Si O Si Si O O Si O O Si O Si O O O O O O O Si Si O O O O Si O O O O O O Si O O Si O O O O Hf O Hf Hf Hf Hf O O O O O O O Hf O O O O O O Hf O Hf Hf O O O O O O Hf O O O O Hf O Hf O O O Hf O Hf O O O O Hf O O O O O Hf Hf Hf O O Hf Hf O O Hf O Hf Hf Hf O O O Ba Ba O Ba Nb O O O Ba O Ba O O Nb O Ba", "tags": "1110100010101001100111111110100100011111110100100011001110100000010000101121112222212122212111212212111121221121212122222211221222121111121121121111111111111111111", "positions_angstrom": [[4.152, 2.073, 10.246], [2.243, 7.75, 10.142], [4.782, 7.564, 10.842], [7.817, 4.798, 8.249], [10.417, 3.57, 12.299], [1.522, 1.25, 6.498], [5.402, 3.393, 7.992], [4.64, 0.647, 6.629], [7.11, 8.273, 11.915], [2.52, 8.545, 5.678], [4.136, 4.598, 10.065], [1.077, 5.396, 6.979], [4.761, 0.603, 9.841], [9.558, 6.74, 8.21], [8.636, 4.002, 7.093], [9.33, 0.959, 9.373], [3.209, 7.483, 11.502], [3.071, 0.876, 6.384], [10.462, 2.067, 8.852], [9.556, 2.971, 20.681], [7.981, 9.671, 13.96], [7.46, 6.924, 9.767], [2.271, 7.261, 17.304], [9.017, 3.971, 11.589], [8.283, 2.892, 10.632], [9.193, 10.347, 13.098], [4.232, 10.025, 12.735], [1.106, 8.886, 6.396], [7.949, 4.157, 12.806], [4.436, 5.568, 5.997], [0.708, 10.421, 5.935], [0.687, 2.882, 10.019], [4.964, 9.688, 5.996], [10.241, 6.297, 6.791], [1.336, 2.779, 5.893], [6.821, 8.626, 13.495], [6.342, 4.555, 12.872], [6.618, 0.869, 9.928], [4.033, 3.377, 11.16], [8.034, 1.304, 10.426], [2.741, 6.348, 12.44], [9.295, 5.248, 10.541], [2.011, 4.146, 6.525], [8.515, 0.522, 11.784], [1.316, 8.785, 8.022], [4.153, 4.334, 8.477], [2.58, 3.383, 11.894], [5.995, 3.208, 6.468], [0.04, 7.7, 6.013], [4.352, 5.691, 7.618], [5.362, 9.315, 13.689], [10.092, 0.664, 14.143], [7.597, 3.036, 6.362], [9.241, 5.176, 6.123], [3.249, 10.125, 9.613], [1.135, 2.694, 11.583], [6.348, 7.133, 11.012], [9.753, 3.099, 7.834], [6.291, 5.775, 11.84], [5.626, 4.54, 5.603], [3.855, 8.33, 7.917], [4.02, 8.399, 6.287], [4.667, 7.1, 5.551], [5.421, 1.825, 5.864], [1.115, 1.322, 8.043], [4.96, 10.496, 11.412], [2.792, 3.655, 7.878], [5.012, 0.698, 8.214], [2.661, 8.774, 8.939], [3.067, 4.83, 5.483], [5.22, 3.483, 12.295], [8.626, 5.834, 9.179], [3.007, 8.964, 12.356], [6.017, 2.105, 16.799], [2.351, 1.95, 24.516], [7.751, 5.107, 18.715], [3.978, 9.658, 20.351], [5.455, 8.345, 19.856], [7.6, 8.348, 24.089], [2.349, 5.762, 22.993], [0.6, 8.349, 24.091], [0.6, 3.098, 24.091], [7.6, 6.875, 22.701], [9.294, 10.49, 20.738], [0.599, 9.6, 22.506], [1.362, 9.152, 15.078], [0.601, 1.626, 22.701], [5.851, 7.203, 24.515], [0.601, 4.35, 22.508], [6.053, 6.582, 18.831], [9.348, 9.642, 24.462], [8.985, 1.751, 17.435], [2.496, 8.203, 20.761], [7.393, 10.385, 18.606], [9.349, 1.95, 24.514], [2.612, 1.497, 16.829], [4.101, 8.348, 24.092], [7.599, 1.625, 22.7], [6.05, 1.517, 18.65], [5.849, 5.762, 22.993], [4.073, 5.978, 19.091], [2.283, 5.455, 20.908], [6.014, 5.53, 20.828], [5.784, 5.231, 17.051], [2.35, 7.201, 24.517], [7.846, 7.664, 19.398], [5.849, 0.512, 22.99], [9.35, 7.201, 24.516], [5.841, 0.21, 20.896], [0.704, 5.362, 18.828], [4.098, 4.348, 22.51], [0.85, 9.493, 20.362], [7.599, 9.599, 22.505], [2.14, 6.885, 19.168], [4.098, 9.598, 22.508], [3.39, 0.518, 13.71], [2.347, 9.643, 24.465], [2.349, 0.513, 22.991], [0.6, 6.876, 22.702], [9.35, 0.513, 22.99], [5.85, 1.952, 24.515], [5.849, 4.394, 24.467], [2.284, 0.449, 20.909], [9.326, 5.461, 20.827], [7.6, 3.097, 24.091], [4.1, 1.626, 22.702], [2.486, 9.609, 18.815], [4.1, 6.874, 22.705], [7.598, 4.349, 22.508], [2.347, 4.392, 24.468], [7.675, 4.066, 20.453], [9.35, 5.762, 22.992], [7.338, 9.416, 20.307], [10.286, 9.233, 12.541], [0.312, 0.155, 18.725], [1.393, 10.258, 13.505], [4.123, 4.416, 20.391], [9.349, 4.391, 24.464], [4.262, 0.722, 18.937], [2.227, 1.3, 18.688], [5.85, 9.643, 24.464], [0.783, 4.045, 20.341], [9.401, 6.442, 18.792], [4.1, 3.097, 24.092], [9.432, 6.789, 16.88], [6.033, 4.748, 14.428], [6.935, 7.35, 14.436], [3.57, 9.336, 16.525], [1.328, 6.623, 15.117], [0.564, 2.614, 18.836], [4.137, 2.714, 15.308], [5.638, 6.501, 15.696], [2.685, 3.08, 19.913], [5.858, 7.78, 17.098], [3.97, 6.785, 15.174], [9.891, 8.881, 10.113], [1.159, 1.163, 11.973], [7.973, 3.792, 16.33], [0.2, 7.862, 19.45], [7.659, 2.18, 19.698], [9.47, 1.558, 19.188], [5.569, 3.269, 19.682], [9.294, 9.539, 16.642]]}, "structure_after_r2SCAN": {"cell_angstrom": [10.5, 10.5, 30.0], "elements": "O O O O O Si O Si O O O O Si O Si O Si O Si O O O O Si O Si Si Si O Si O O O Si O Si Si O Si Si O O Si O O Si O Si O O O O O O O Si Si O O O O Si O O O O O O Si O O Si O O O O Hf O Hf Hf Hf Hf O O O O O O O Hf O O O O O O Hf O Hf Hf O O O O O O Hf O O O O Hf O Hf O O O Hf O Hf O O O O Hf O O O O O Hf Hf Hf O O Hf Hf O O Hf O Hf Hf Hf O O O Ba Ba O Ba Nb O O O Ba O Ba O O Nb O Ba", "tags": "1110100010101001100111111110100100011111110100100011001110100000010000101121112222212122212111212212111121221121212122222211221222121111121121121111111111111111111", "positions_angstrom": [[4.129, 2.057, 10.23], [2.267, 7.73, 10.119], [4.815, 7.536, 10.791], [7.817, 4.798, 8.249], [10.463, 3.552, 12.272], [1.522, 1.25, 6.498], [5.402, 3.393, 7.992], [4.64, 0.647, 6.629], [7.17, 8.268, 11.826], [2.52, 8.545, 5.678], [4.137, 4.589, 10.057], [1.077, 5.396, 6.979], [4.754, 0.599, 9.836], [9.558, 6.74, 8.21], [8.636, 4.002, 7.093], [9.347, 0.94, 9.345], [3.254, 7.433, 11.455], [3.071, 0.876, 6.384], [10.462, 2.067, 8.852], [9.849, 2.79, 20.468], [8.052, 9.662, 13.892], [7.464, 6.919, 9.714], [2.563, 7.076, 17.075], [9.079, 3.956, 11.536], [8.35, 2.896, 10.557], [9.268, 10.354, 13.058], [4.298, 9.956, 12.69], [1.106, 8.886, 6.396], [8.005, 4.115, 12.735], [4.436, 5.568, 5.997], [0.708, 10.421, 5.935], [0.708, 2.896, 9.994], [4.964, 9.688, 5.996], [10.241, 6.297, 6.791], [1.336, 2.779, 5.893], [6.926, 8.59, 13.422], [6.404, 4.507, 12.782], [6.635, 0.903, 9.918], [4.05, 3.362, 11.144], [8.063, 1.308, 10.402], [2.782, 6.266, 12.345], [9.324, 5.256, 10.521], [2.011, 4.146, 6.525], [8.566, 0.549, 11.762], [1.316, 8.785, 8.022], [4.153, 4.334, 8.477], [2.61, 3.377, 11.896], [5.995, 3.208, 6.468], [0.04, 7.7, 6.013], [4.352, 5.691, 7.618], [5.449, 9.248, 13.617], [10.178, 0.66, 14.101], [7.597, 3.036, 6.362], [9.241, 5.176, 6.123], [3.238, 10.131, 9.592], [1.179, 2.676, 11.55], [6.376, 7.118, 10.968], [9.753, 3.099, 7.834], [6.34, 5.746, 11.774], [5.626, 4.54, 5.603], [3.855, 8.33, 7.917], [4.02, 8.399, 6.287], [4.667, 7.1, 5.551], [5.421, 1.825, 5.864], [1.115, 1.322, 8.043], [4.998, 10.439, 11.356], [2.792, 3.655, 7.878], [5.012, 0.698, 8.214], [2.661, 8.774, 8.939], [3.067, 4.83, 5.483], [5.295, 3.433, 12.204], [8.626, 5.834, 9.179], [3.076, 8.892, 12.324], [6.256, 1.921, 16.625], [2.658, 1.762, 24.276], [8.047, 4.93, 18.473], [4.273, 9.457, 20.125], [5.771, 8.156, 19.679], [7.908, 8.159, 23.849], [2.656, 5.573, 22.754], [0.908, 8.16, 23.852], [0.908, 2.909, 23.851], [7.908, 6.686, 22.461], [9.586, 10.308, 20.505], [0.907, 9.411, 22.267], [1.437, 9.06, 14.973], [0.908, 1.438, 22.462], [6.159, 7.014, 24.275], [0.908, 4.161, 22.269], [6.338, 6.412, 18.648], [9.656, 9.453, 24.223], [9.293, 1.596, 17.217], [2.786, 8.013, 20.546], [7.714, 10.215, 18.398], [9.657, 1.762, 24.275], [2.796, 1.29, 16.619], [4.408, 8.159, 23.852], [7.907, 1.437, 22.461], [6.323, 1.315, 18.479], [6.157, 5.573, 22.753], [4.358, 5.81, 18.883], [2.571, 5.272, 20.666], [6.321, 5.35, 20.578], [6.014, 5.103, 16.878], [2.657, 7.013, 24.278], [8.153, 7.502, 19.133], [6.156, 0.324, 22.751], [9.657, 7.012, 24.277], [6.143, 0.052, 20.632], [1.002, 5.181, 18.575], [4.405, 4.159, 22.27], [1.137, 9.295, 20.141], [7.907, 9.41, 22.266], [2.428, 6.705, 18.94], [4.406, 9.409, 22.268], [3.468, 0.467, 13.643], [2.655, 9.454, 24.226], [2.657, 0.324, 22.752], [0.908, 6.687, 22.462], [9.658, 0.324, 22.75], [6.157, 1.763, 24.276], [6.157, 4.205, 24.228], [2.582, 0.266, 20.668], [9.638, 5.282, 20.567], [7.907, 2.909, 23.852], [4.408, 1.437, 22.462], [2.753, 9.387, 18.608], [4.407, 6.686, 22.465], [7.905, 4.16, 22.268], [2.654, 4.204, 24.228], [7.986, 3.9, 20.221], [9.658, 5.573, 22.753], [7.643, 9.232, 20.089], [10.345, 9.242, 12.485], [0.611, -0.011, 18.516], [1.475, 10.245, 13.492], [4.409, 4.236, 20.165], [9.657, 4.202, 24.225], [4.53, 0.491, 18.672], [2.495, 1.114, 18.509], [6.158, 9.455, 24.225], [1.07, 3.875, 20.108], [9.699, 6.252, 18.549], [4.408, 2.908, 23.853], [9.723, 6.572, 16.628], [6.122, 4.656, 14.332], [7.099, 7.272, 14.288], [3.802, 9.226, 16.318], [1.491, 6.461, 14.983], [0.861, 2.449, 18.615], [4.301, 2.753, 15.364], [5.812, 6.409, 15.552], [2.985, 2.905, 19.671], [6.05, 7.669, 16.938], [4.17, 6.706, 14.961], [9.87, 8.861, 10.111], [1.202, 1.143, 11.909], [8.165, 3.61, 16.135], [0.484, 7.693, 19.184], [7.951, 2.037, 19.447], [9.756, 1.399, 18.973], [5.834, 3.077, 19.45], [9.58, 9.36, 16.536]]}, "run_times": ["melt and quench of 2 cells with the learned potential PET-MAD, 64 runs (163 atoms): 2,901 to 10,385 s each on 4 vCPUs (AMD EPYC, Intel Xeon).", "r²SCAN relaxation, 127 runs (163 atoms): 127 to 1,508 s each on 16 vCPUs (AMD EPYC, Intel Xeon).", "HSE06 single point, 4 runs (163 atoms): 476 to 915 s each on 16 vCPUs (AMD EPYC, Intel Xeon)."]}